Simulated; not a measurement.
{"formula": "LaIr4Zn", "space_group": "P-6m2", "property": "electric field gradients and quadrupole couplings", "method": {"name": "r²SCAN", "program": "dft", "known_error": "These runs use's own PAW data, which differ from the ground state's."}, "notes": ["The gradients are for atoms at rest. Vzz is the tensor's principal value of largest size. A coupling is the size of eQVzz/h, for the isotope's tabulated quadrupole moment Q (Stone, IAEA, INDC(NDS)-0833, 2021). A site's number counts its element's sites in the structure's order.", "Spin–orbit coupling is left out, which can move the gradients at and beside Ir. In our tests it moved some heavy elements' by next to nothing, and Bi's in Bi₂Se₃ by over half."], "caution": "Some of these results are doubtful; see the notes after them.", "values": {"sites": {"La": {"Vzz_1e21_V_per_m2": 5.98, "asymmetry": 0.0, "isotope": "139La", "quadrupole_coupling_size_MHz": 29.8, "highest_NQR_line_MHz": 6.38}, "Ir1": {"Vzz_1e21_V_per_m2": -23.6, "asymmetry": 0.0, "Vzz_axis": "along c", "isotope": "191Ir", "quadrupole_coupling_size_MHz": 465, "highest_NQR_line_MHz": 233}, "Ir2": {"Vzz_1e21_V_per_m2": -22.3, "asymmetry": 0.24, "Vzz_axis": "at right angles to c", "isotope": "191Ir", "quadrupole_coupling_size_MHz": 440, "highest_NQR_line_MHz": 222}, "Zn": {"Vzz_1e21_V_per_m2": -10.3, "asymmetry": 0.0, "isotope": "67Zn", "quadrupole_coupling_size_MHz": 30.3, "highest_NQR_line_MHz": 9.1}}}, "structure": {"cell": {"a": 5.371, "c": 4.218}, "sites": [["La", "1a", 0, 0, 0], ["Ir", "1c", "1/3", "2/3", 0], ["Ir", "3k", 0.501, 0.499, 0.5], ["Zn", "1e", "2/3", "1/3", 0]], "relaxed_in": "r²SCAN", "starting_structure": "a guess, made by putting other elements into another crystal's structure, and relaxing or resizing it with learned potentials"}, "ground_state": {"method": "r²SCAN", "program": "dft", "energy_above_hull_meV_per_atom": 0, "magnetic_order": "none"}, "notes_on_the_results": {"notes": ["By Löwdin's projections in the DFT code, Ir1's d orbitals hold 7.89 electrons, and dxy + dx²−y² − (dxz + dyz)/2 − dz² is +0.29, with z along the axis of Vzz; Ir2's d orbitals hold 8.03 electrons, and dxy + dx²−y² − (dxz + dyz)/2 − dz² is +0.22, with z along the axis of Vzz. These counts move charge from anions to cations, so they compare only between sites with like neighbours, and to about 0.03 electron. A positive imbalance makes Vzz more positive, but uneven p orbitals, which aren't counted, often outweigh it.", "The gradient at Ir1 and Ir2 is less sure than the known error says.", "At La and Zn, a coarser mesh of k-points may change the gradient by up to a quarter, or by 0.04 × 10²¹ V/m² where it is small."]}, "run_times": {"this_property": ["r²SCAN single point with electric field gradients (6 atoms, 4,275 k-points): 62 s on 4 vCPUs (Intel Xeon).", "r²SCAN single point with electric field gradients on a coarser k-mesh as a check (6 atoms, 2,160 k-points): 56 s on 4 vCPUs (Intel Xeon).", "r²SCAN single point (6 atoms, 972 k-points): 24 s on 4 vCPUs (AMD EPYC).", "Together these used 9.5 vCPU-minutes."]}}